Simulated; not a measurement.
{"formula": "RaLaAgTe3", "space_group": "Cmcm", "property": "relaxed structure and formation energy", "method": {"name": "r²SCAN+rVV10", "program": "dft", "known_error": "On compounds with a large volume per atom in our tests, it missed measured formation enthalpies by 0.06 eV per atom and volumes by 1.7% on average."}, "notes": ["A learned potential took the relaxation's first steps, and DFT finished it. No distortion of lower symmetry was looked for, except any that an order of spins or orbitals brings, so the crystal may be unstable against one.", "The values with spin–orbit coupling rest on a further run, with no atom moved. All the others leave it out.", "The hull is built from a list of measured and predicted phases of these elements, in the same method. Most of those were relaxed by a learned potential and then loosely by DFT, which in a few left the potential's cell as it was.", "In our tests the cohesive energies of 22 transition metals missed by 0.4 eV per atom on average, and a compound carries its elements' errors in proportion.", "A label such as Te1 counts that element's sites, in the structure's order.", "Our list of phases has no other structure of this formula, so none was compared.", "Nearly all the compounds of Ra from which the hull is built are copies of like elements' compounds, so a missing competing phase is likelier than usual.", "Radium has no stable isotope, so this crystal is radioactive.", "r²SCAN+rVV10 puts Cu's and Ag's filled d levels too high, so such a compound's gap is typically 0.6 to 1.1 eV too narrow, and can close.", "With spin–orbit coupling a gap in r²SCAN+rVV10 is usually too narrow, so it needn't be nearer the real one than the gap without."], "values": {"formation_energy_eV_per_atom": -1.536, "energy_above_hull_meV_per_atom": 0, "cohesive_energy_eV_per_atom": 4.3, "band_gap_eV": 1.36, "gap_is_direct": false, "least_direct_gap_eV": 1.63, "density_g_per_cm3": 6.73, "volume_Å3_per_atom": 35.19, "magnetic_order": "none", "formation_energy_with_spin_orbit_eV_per_atom": -1.529, "band_gap_with_spin_orbit_eV": 1.13, "least_direct_gap_with_spin_orbit_eV": 1.47, "dimensions_of_bonding": 3, "is_polar": false, "nearest_neighbours_Å": {"Ag–Te": 2.82, "La–Te": 3.18, "Ra–Te": 3.55}, "neighbours": {"Ag": "4 Te (2 at 2.82 and 2 at 2.85 Å) [AgTe₄ tetrahedron]", "Ra": "8 Te (2 at 3.55, 4 at 3.65 and 2 at 4.03 Å)", "La": "6 Te (2 at 3.18 and 4 at 3.24 Å) [LaTe₆ octahedron]", "Te1": "2 Ag at 2.85 Å (109° apart), 2 La at 3.18 Å and 2 Ra at 3.55 Å", "Te2": "1 Ag at 2.82 Å, 2 La at 3.24 Å and 3 Ra (2 at 3.65 and 1 at 4.03 Å)"}, "shortest_distances_of_other_pairs_Å": {"Ag–La": 3.8}, "lowest_mixture_of_other_formulas": [{"formula": "La6Te11", "space_group": "C222", "share_of_atoms": 0.472, "formation_energy_eV_per_atom": -1.717, "structure_is_from": "our own calculations"}, {"formula": "RaTe", "space_group": "Fm-3m", "share_of_atoms": 0.278, "formation_energy_eV_per_atom": -1.994, "structure_is_by_analogy": true}, {"formula": "RaAg2Te2", "space_group": "Pnma", "share_of_atoms": 0.139, "formation_energy_eV_per_atom": -0.886, "structure_is_by_analogy": true}, {"formula": "Ag", "share_of_atoms": 0.111}], "energy_above_that_mixture_meV_per_atom": -48}, "structure": {"cell": {"a": 4.659, "b": 15.306, "c": 11.846}, "sites": [["Ag", "4c", 0, 0.4688, 0.25], ["Ra", "4c", 0, 0.7513, 0.25], ["La", "4a", 0, 0, 0], ["Te", "4c", 0, 0.0766, 0.25], ["Te", "8f", 0, 0.3596, 0.0584]], "relaxed_in": "r²SCAN+rVV10", "before_relaxation": {"source": "a guess, made by putting other elements into another crystal's structure, with its cell estimated from like compounds, by learned potentials and a fit to DFT's volumes", "space_group": "Cmcm", "cell": {"a": 4.719, "b": 15.429, "c": 11.897}, "sites": [["Ag", "4c", 0, 0.4683, 0.25], ["Ra", "4c", 0, 0.7482, 0.25], ["La", "4a", 0, 0, 0], ["Te", "4c", 0, 0.071, 0.25], ["Te", "8f", 0, 0.3609, 0.0567]]}}, "notes_on_the_results": {"notes": ["Through its 4 Te, Ag shares edges with 3 Ra and 4 La, and corners with 2 Ag (Ag–Te–Ag 109°) and 4 Ra. Through its 8 Te, Ra shares faces with 2 Ra, edges with 3 Ag, 4 Ra and 6 La, and corners with 4 Ag and 4 La. Through its 6 Te, La shares edges with 4 Ag, 6 Ra and 2 La, and corners with 4 Ra and 2 La (La–Te–La 137°).", "The formation energy is relative to fcc Ag, bcc Ra, double hcp La and trigonal Te.", "The relaxed crystal is itself among the listed phases, one built by analogy with a form of BaYAgTe₃.", "No moments survive from a start with parallel spins.", "The band gap is indirect, from Γ to the zone-boundary point k = (0, 1, 0). The least direct gap lies at the zone-boundary point k = (0, 1, 0). Here k is in the reciprocal axes of the conventional cell."]}, "run_times": {"relaxation_and_ground_state": ["The learned potential PET-MAD, first guess at the structure, which DFT may not use (12 atoms): 11 s on 4 vCPUs (AMD EPYC).", "r²SCAN+rVV10 single point, 2 runs (12 atoms): 51 s (20 k-points) and 2.5 min (24 k-points, spin-polarised) on 4 vCPUs (Intel Xeon).", "r²SCAN+rVV10 relaxation (12 atoms, 24 k-points, 11 steps): 8.3 min on 4 vCPUs (Intel Xeon).", "r²SCAN+rVV10 relaxation (12 atoms, 96 k-points, 2 steps): 63 s on 16 vCPUs (Intel Xeon).", "r²SCAN+rVV10 single point with band energies (12 atoms, 24 k-points, bands at 49 k-points): 23 s on 16 vCPUs (Intel Xeon).", "r²SCAN+rVV10 single point with band energies (12 atoms, 24 k-points, bands at 8 k-points): 63 s on 4 vCPUs (Intel Xeon).", "r²SCAN+rVV10+SOC single point with band energies, 2 runs (12 atoms, 20 k-points): 94 s (bands at 10 k-points) and 12 min (with a search for the band edges over many further k-points) on 16 vCPUs (Intel Xeon).", "Together these used 5.0 vCPU-hours."]}}